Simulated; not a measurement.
{"formula": "Cs2GeP2", "space_group": "Ibam", "property": "orbital make-up of the electronic states", "method": {"name": "r²SCAN+rVV10, with Löwdin's projections of the states", "program": "our DFT code", "known_error": "In our tests on 61 crystals, our DFT code and VASP agreed within 0.05 eV on a centre and 1 point on a share nine times in ten, but another choice of orbitals often changes a share by 10 to 60% of itself, and typically moves a centre by 0.1 eV, or by 0.3 for an early metal's d and 0.7 for a metal's p."}, "notes": ["Our DFT code projects the states on free atoms' orbitals, made orthogonal by Löwdin's method, and our own script averages over energy, so counts and shares are approximate.", "A shell's centre is the mean energy of the middle 80% of its filled states, over all its element's atoms, and its marks are the means around their 10% and 90% points. Its count includes its share of the bonds, so a formally empty shell has one too.", "Energies are from the valence-band top, and states are counted down to −17 eV. A shell may have gaps between its marks, so its centre is a mean and needn't be a level. Weight in a distant band can pull a mark far out, and the centre too.", "The shares of the highest filled and the lowest empty state are means over any states that are degenerate with them. Those within 0.3 eV can differ, since a flatter band nearby can outweigh that state.", "The rest of the states lies in shells that aren't named, such as most elements' outer s, or in no orbital, as between the atoms. At the lowest empty state it is so large that the named shells are a poor description. Most metals' empty p shells aren't projected on, so their neighbours' counts and shares take in part of that weight.", "The empty d shell of Cs isn't projected on, so the other atoms' shares take in part of that weight.", "These states are calculated without spin–orbit coupling, which would split Cs 5p.", "The remaining notes are on the crystal's structure and ground state.", "The gap in r²SCAN+rVV10 is typically 20 to 30% too narrow, by our tests."], "values": {"filled_shells": {"Cs 5p": {"electrons_per_atom": 5.9, "centre_eV": -9.42, "lower_mark_eV": -10.0, "upper_mark_eV": -9.0}, "Ge 4s": {"electrons_per_atom": 1.3, "centre_eV": -9.35, "lower_mark_eV": -13.0, "upper_mark_eV": -5.5}, "Ge 4p": {"electrons_per_atom": 2.5, "centre_eV": null, "lower_mark_eV": null, "upper_mark_eV": -1.8}, "P 3p": {"electrons_per_atom": 4.1, "centre_eV": -1.93, "lower_mark_eV": -5.7, "upper_mark_eV": -0.5}}, "shares_within_0.3_eV_of_the_valence_band_top_percent": {"P 3p": 95, "the rest": 5}, "shares_within_0.3_eV_of_the_conduction_band_bottom_percent": {"P 3p": 39, "Ge 4s": 22, "Ge 4p": 4, "the rest": 35}, "shares_of_the_highest_filled_state_percent": {"P 3p": 97, "the rest": 3}, "shares_of_the_lowest_empty_state_percent": {"P 3p": 35, "Ge 4s": 21, "Ge 4p": 2, "the rest": 42}}, "structure": {"cell": {"a": 7.416, "b": 14.221, "c": 6.367}, "sites": [["Cs", "8j", 0.1633, 0.3519, 0], ["Ge", "4a", 0, 0, 0.25], ["P", "8j", 0.1587, 0.0903, 0]], "relaxed_in": "r²SCAN+rVV10", "starting_structure": "a calculated one from the Alexandria database"}, "ground_state": {"method": "r²SCAN+rVV10", "program": "our DFT code", "energy_above_hull_meV_per_atom": 0, "magnetic_order": "none"}, "notes_on_the_results": {"notes": ["Part of Ge 4p lies far down, among the s bands, which pull its lower mark down to −10.8 eV, and can pull its centre too, which comes out at −5.03 eV, so neither is given as a value.", "The highest energy at which Cs 5p holds most of the states is −8.68 eV, and the next band begins 0.20 eV above that."]}, "run_times": {"this_property": ["Our DFT code, r²SCAN+rVV10 single point with density of states (10 atoms, 5×5×5 k-mesh, 10×10×10 k-mesh for the density of states): 23 s on 16 vCPUs (AMD EPYC)."]}}